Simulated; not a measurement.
{"title": "Ligand exchange on a hydrogen-ended face, on Si(100)-(2×1), with one H on each dimer atom: HfCl₄ binds at Si–H and loses Cl as HCl", "sort": "ligand exchange on a hydrogen-ended face", "process": "Steps of this sort occur in a precursor's half-cycle of atomic layer deposition. These molecules and this surface are one of many combinations that were calculated for comparison, and need not be a working process.", "equation": "Si–H* + HfCl₄ → Si–HfCl₃* + HCl", "notation": "A star marks what is bound to the surface.", "surface": "Si(100)-(2×1), with one H on each dimer atom", "molecules": ["HfCl₄, hafnium tetrachloride", "HCl, hydrogen chloride"], "series": [{"series": "on several surfaces: HfCl₄ binds at X–H and loses Cl as HCl", "what_changes": "the surface", "here": "Si(100)-(2×1), with one H on each dimer atom"}, {"series": "on Si(100)-(2×1), with one H on each dimer atom: MCl₄ binds at Si–H and loses Cl as HCl", "what_changes": "the central atom M", "here": "Hf"}, {"series": "on Si(100)-(2×1), with one H on each dimer atom: HfL₄ binds at Si–H and loses L as HL", "what_changes": "the ligand L", "here": "Cl"}], "method": {"slab": "The slab was cut from the bulk crystal, with 7 atomic layers and an H-capped back. The lowest 2 layers and their H are held. The cell has r²SCAN+rVV10's own lattice constants. This is the flat monohydride, whereas a wafer that was last cleaned in HF is rougher and richer in H. For this record DFT relaxed all but the 32 held atoms of the slab's 80 (Si₅₆H₂₄), in a periodic cell of 10.87 by 10.87 Å at 90° (1.18 nm²) that is 27.5 Å high.", "dft": "Plane-wave PAW DFT in our DFT code, with a cutoff of 510 eV (around which the plane waves fade out), a 2×2 mesh of k-points shifted from Γ by 0.5 and 0.5 of a step, Gaussian smearing of 0.01 eV and a dipole correction. Each gas is one molecule in a box, at the same cutoff. Structures were converged on r²SCAN+rVV10's own forces, to 0.03 eV/Å unless a doubt says otherwise, by our optimiser, in which a learned potential only chooses the next point. Each energy is then a single point with a search for lower electronic states, magnetic ones included. The values in HSE06-D3(BJ), rev-vdW-DF2, RPBE and ωB97M-V are such single points on r²SCAN+rVV10's structures, and not those methods' own minima or saddles. RPBE has no dispersion term, so can put a state that dispersion binds, as it does a large adsorbed molecule, far too high.", "search": "Paths were searched with the potential PET-MAD (PET-MAD-S 1.6, learned from r²SCAN without spin), with D3(BJ) added. From 2 choices of reacting atoms it relaxed 214 poses with the bonds half made, tried to climb from 26 of them to saddles, and drove the bonds from 20 other starts, and found 45 paths, repeats included. A second learned potential made 135 further searches for saddles and relaxed 200 poses of the adsorbed gas. 4 of the lowest paths were then tried in DFT. The record gives one that runs downhill from the gas if there is one, and otherwise the lowest, preferring those without side reactions. Each saddle has a negative curvature in DFT, and was followed down on both sides. A lower path, or another reaction altogether, may exist. Any barrier between the gas and the path's start wasn't searched for in DFT.", "zero_point_terms": "They are harmonic, from the vibrations of 11 atoms at and around the reacting bonds, with all the others held. Each is for r²SCAN+rVV10's own states, and needn't suit a method whose value is between others.", "warnings": "The optimiser's points go through the program's interface for dynamics, which can warn of a trajectory's energy whenever the search jumps to an unrelated structure. A real change of electronic state at a given structure shows against its single point, and is then listed as a doubt."}, "known_errors": ["This sort of step hasn't been checked against measurements. Where 17 of our saddles' energies from the gas were set against experiments, mostly for small molecules on silicon and metals, r²SCAN+rVV10 was off by 0.38 eV on average (70% of their mean size), and too low in 16. On the same structures the error was 0.30 eV (55%) in rev-vdW-DF2, 0.28 eV (51%) in RPBE.", "In 97 random steps of this kind, searched with one potential, a second search with twice the tries found a path more than 0.1 eV lower, or one with no barrier, in 16, where barriers averaged 0.9 eV. Three slower ones hadn't ended, and neither search can find a mechanism that wasn't among its routes.", "On our structures, mostly of non-metals, VASP's single points repeated 133 of r²SCAN+rVV10's barriers to 0.008 eV on average (1% of their mean size), and 159 reaction energies to 0.012 eV (1%). A finer k-mesh moved such values by under 0.01 eV on average (under 1%), and by 0.17 eV at most.", "Energies are electronic ones, extrapolated to no smearing, with no zero-point, thermal or entropy terms and no spin–orbit coupling. They hold for this slab and coverage, and the slab's size wasn't varied for this case."], "reacting_bonds": {"site_and_mechanism": "at a SiH bonded to three Si, with that group's own hydrogen", "bonds_to_form": ["H79–Cl83", "Hf81–Si55"], "bonds_to_break": ["Si55–H79"], "bonds_free_to_break_or_stay": ["Hf81–Cl83"]}, "outcome": "One saddle was found on the path. The path's largest rise is from the path's start to the products apart.", "values": [{"quantity": "barrier", "definition": "The energy of the saddle less that of the path's start.", "eV": {"r²SCAN+rVV10": 1.7, "HSE06-D3(BJ)": 1.64, "rev-vdW-DF2": 1.64, "RPBE": 1.7, "ωB97M-V": 1.86}, "agreement": "The slab's 4 methods with dispersion span 0.22 eV, or 13% of r²SCAN+rVV10's value.", "zero_point_term_to_add_eV": {"r²SCAN+rVV10": -0.06}}, {"quantity": "saddle's energy from the gas", "definition": "The energy of the saddle less that of the reactants apart. It's negative where the saddle lies below the gas's level.", "eV": {"r²SCAN+rVV10": 1.24, "HSE06-D3(BJ)": 0.94, "rev-vdW-DF2": 1.22, "RPBE": 2.22, "ωB97M-V": 1.27}, "agreement": "The slab's 4 methods with dispersion agree on the sign, and span 0.33 eV, or 27% of r²SCAN+rVV10's value. RPBE, without dispersion, has the same sign as r²SCAN+rVV10.", "zero_point_term_to_add_eV": {"r²SCAN+rVV10": -0.05}}, {"quantity": "reverse barrier", "definition": "The energy of the saddle less that of the path's end.", "eV": {"r²SCAN+rVV10": 0.21, "HSE06-D3(BJ)": 0.23, "rev-vdW-DF2": 0.21, "RPBE": 0.19, "ωB97M-V": 0.28}, "agreement": "The slab's 4 methods with dispersion span 0.07 eV, or 33% of r²SCAN+rVV10's value.", "zero_point_term_to_add_eV": {"r²SCAN+rVV10": -0.07}}, {"quantity": "largest rise", "definition": "Each method's own largest rise from one state to a later one, between the reactants and the products, among the states that it calculated. In r²SCAN+rVV10 it's from the path's start to the products apart.", "eV": {"r²SCAN+rVV10": 1.89, "HSE06-D3(BJ)": 1.8, "rev-vdW-DF2": 1.77, "RPBE": 2.22, "ωB97M-V": 1.96}, "agreement": "The slab's 4 methods with dispersion span 0.19 eV, or 10% of r²SCAN+rVV10's value.", "zero_point_term_to_add_eV": {"r²SCAN+rVV10": -0.05}}, {"quantity": "adsorption energy", "definition": "The energy of the path's start less that of the reactants apart. It's negative where the gas binds, before it reacts. Only places near the reacting sites were searched.", "eV": {"r²SCAN+rVV10": -0.46, "HSE06-D3(BJ)": -0.69, "rev-vdW-DF2": -0.42, "RPBE": 0.52, "ωB97M-V": -0.59}, "agreement": "The slab's 4 methods with dispersion agree on the sign, and span 0.27 eV, or 59% of r²SCAN+rVV10's value. RPBE, without dispersion, has the opposite sign to r²SCAN+rVV10.", "zero_point_term_to_add_eV": {"r²SCAN+rVV10": 0.01}}, {"quantity": "reaction energy", "definition": "The energy of the products apart less that of the reactants apart. It's negative where the step releases energy. The surface after was relaxed from this path's end, and may not be in its lowest form.", "eV": {"r²SCAN+rVV10": 1.43, "HSE06-D3(BJ)": 1.11, "rev-vdW-DF2": 1.35, "RPBE": 1.8, "ωB97M-V": 1.38}, "agreement": "The slab's 4 methods with dispersion agree on the sign, and span 0.32 eV, or 22% of r²SCAN+rVV10's value. RPBE, without dispersion, has the same sign as r²SCAN+rVV10.", "zero_point_term_to_add_eV": {"r²SCAN+rVV10": -0.04}}, {"quantity": "reaction energy before anything leaves", "definition": "The energy of the path's end less that of the reactants apart.", "eV": {"r²SCAN+rVV10": 1.03, "HSE06-D3(BJ)": 0.72, "rev-vdW-DF2": 1.01, "RPBE": 2.02, "ωB97M-V": 0.99}, "agreement": "The slab's 4 methods with dispersion agree on the sign, and span 0.31 eV, or 30% of r²SCAN+rVV10's value. RPBE, without dispersion, has the same sign as r²SCAN+rVV10.", "zero_point_term_to_add_eV": {"r²SCAN+rVV10": 0.01}}, {"quantity": "desorption energy of what leaves", "definition": "The energy of the products apart less that of the path's end. It includes the surface's relaxation afterwards, and no barrier to it was searched for.", "eV": {"r²SCAN+rVV10": 0.4, "HSE06-D3(BJ)": 0.4, "rev-vdW-DF2": 0.34, "RPBE": -0.22, "ωB97M-V": 0.39}, "agreement": "The slab's 4 methods with dispersion agree on the sign, and span 0.06 eV, or 15% of r²SCAN+rVV10's value. RPBE, without dispersion, has the opposite sign to r²SCAN+rVV10.", "zero_point_term_to_add_eV": {"r²SCAN+rVV10": -0.06}}], "rate_constants": {"about": "log₁₀ of rates in s⁻¹ over one saddle at one site, by harmonic transition-state theory. Each takes its method's energies, and r²SCAN+rVV10's quantum vibrations of the atoms that the zero-point terms cover, with those under 50 cm⁻¹ raised to that. The spread is that of the methods with dispersion. It isn't the whole error, since tunnelling, other paths, anharmonic motion and the other atoms' entropy are left out. None is given where a barrier is too low for the theory, or from a molecule that the method binds by under 3kT. They haven't been checked against measurements, and aren't rates of growth or etching.", "tables": [{"of": "From the gas over the saddle. It's for a free site and an ideal gas at 1 Torr, and holds while adsorbed molecules mostly desorb again. None is given where they would mostly fill the site. The products lie above this saddle, so the whole step can be far slower.", "rates": [{"celsius": 100, "log10_per_second": {"r²SCAN+rVV10": -15.4, "HSE06-D3(BJ)": -11.4, "rev-vdW-DF2": -15.1, "RPBE": -28.6, "ωB97M-V": -15.8}, "spread_in_decades": 4.4}, {"celsius": 200, "log10_per_second": {"r²SCAN+rVV10": -11.8, "HSE06-D3(BJ)": -8.6, "rev-vdW-DF2": -11.5, "RPBE": -22.2, "ωB97M-V": -12.1}, "spread_in_decades": 3.5}, {"celsius": 300, "log10_per_second": {"r²SCAN+rVV10": -9.4, "HSE06-D3(BJ)": -6.7, "rev-vdW-DF2": -9.2, "RPBE": -17.9, "ωB97M-V": -9.6}, "spread_in_decades": 2.9}, {"celsius": 400, "log10_per_second": {"r²SCAN+rVV10": -7.7, "HSE06-D3(BJ)": -5.4, "rev-vdW-DF2": -7.5, "RPBE": -14.9, "ωB97M-V": -7.9}, "spread_in_decades": 2.5}]}, {"of": "From the path's start over the saddle. The molecule can desorb instead, so this doesn't rank gases by how readily they react. The products lie above this saddle, so the whole step can be far slower.", "rates": [{"celsius": 100, "log10_per_second": {"r²SCAN+rVV10": -9.2, "HSE06-D3(BJ)": -8.4, "rev-vdW-DF2": -8.4, "RPBE": null, "ωB97M-V": -11.4}, "spread_in_decades": 3.0}, {"celsius": 200, "log10_per_second": {"r²SCAN+rVV10": -4.5, "HSE06-D3(BJ)": -3.8, "rev-vdW-DF2": -3.8, "RPBE": null, "ωB97M-V": -6.2}, "spread_in_decades": 2.4}, {"celsius": 300, "log10_per_second": {"r²SCAN+rVV10": -1.4, "HSE06-D3(BJ)": -0.8, "rev-vdW-DF2": -0.8, "RPBE": null, "ωB97M-V": -2.8}, "spread_in_decades": 2.0}, {"celsius": 400, "log10_per_second": {"r²SCAN+rVV10": 0.8, "HSE06-D3(BJ)": 1.3, "rev-vdW-DF2": 1.3, "RPBE": null, "ωB97M-V": -0.4}, "spread_in_decades": 1.7}]}, {"of": "Backwards from the path's end over the saddle. The molecule can desorb instead, so this doesn't rank gases by how readily they react.", "rates": [{"celsius": 100, "log10_per_second": {"r²SCAN+rVV10": 10.7, "HSE06-D3(BJ)": 10.5, "rev-vdW-DF2": 10.8, "RPBE": null, "ωB97M-V": 9.8}, "spread_in_decades": 1.0}, {"celsius": 200, "log10_per_second": {"r²SCAN+rVV10": 11.2, "HSE06-D3(BJ)": 11.1, "rev-vdW-DF2": 11.3, "RPBE": null, "ωB97M-V": 10.4}, "spread_in_decades": 0.9}, {"celsius": 300, "log10_per_second": {"r²SCAN+rVV10": 11.6, "HSE06-D3(BJ)": 11.4, "rev-vdW-DF2": 11.6, "RPBE": null, "ωB97M-V": 10.9}, "spread_in_decades": 0.7}, {"celsius": 400, "log10_per_second": {"r²SCAN+rVV10": 11.8, "HSE06-D3(BJ)": 11.7, "rev-vdW-DF2": 11.8, "RPBE": null, "ωB97M-V": 11.2}, "spread_in_decades": 0.6}]}]}, "notes": ["A separate search over sites and conformers found no product of this equation alone that lies more than 0.05 eV below this path's."], "states": {"about": "All of these are r²SCAN+rVV10's, unless a key names another method. An atom's number is its place in the cell, and a bonded neighbour is any atom within about 1.3 times the sum of the covalent radii, which at a saddle can be a mere contact. Energies count from the surface before the step, with any arriving gas far away. An imaginary wavenumber is from DFT's curvature along a direction that the optimiser's model gave, so its size is a lower limit. Stiff vibrations are the harmonic ones above 1300 cm⁻¹, of the atoms around the reacting bonds alone. Bader's charges are left out where their basins were doubtful, and on a slab with covalent bonds between like atoms, where their signs can mislead. Löwdin's are on another scale, and are too positive by the electrons that their orbitals miss, as their mean shows. A slab's gap and edges are those of the whole thin slab at its k-points, surface states and underside included, so they aren't the material's own. Those points omit Γ, so they can overstate even the slab's gap, and serve only to compare states. Where a molecule has no bound empty level, its LUMO is a state of its box. The dipole is the whole cell's, and is positive where its positive end is on top.", "in_order": [{"state": "the surface before the step", "is": "a minimum", "lengths_Å": {"Si55–H79": 1.49}, "stiff_vibrations_per_cm": [2155, 2161], "bonded_neighbours_Å": {"Si55": "H79 1.49, Si42 2.36, Si47 2.36, Si54 2.41", "H79": "Si55 1.49"}, "loewdin_charges_e": {"Si55": 0.15, "H79": -0.04, "mean of all atoms": 0.04}, "gap_eV": {"r²SCAN+rVV10": 1.69, "HSE06-D3(BJ)": 2.12}, "band_edges_from_the_vacuum_eV": {"r²SCAN+rVV10": {"highest_filled": -5.24, "lowest_empty": -3.56}, "HSE06-D3(BJ)": {"highest_filled": -5.49, "lowest_empty": -3.37}}, "dipole_e_Å": 0.04}, {"state": "the arriving gas", "is": "a molecule of HfCl₄", "lengths_Å": {"Hf81–Cl83": 2.3}, "bonded_neighbours_Å": {"Hf81": "Cl85 2.30, Cl82 2.30, Cl84 2.30, Cl83 2.30", "Cl83": "Hf81 2.30"}, "loewdin_charges_e": {"Hf81": 1.18, "Cl83": -0.25, "mean of all atoms": 0.04}, "homo_lumo_gap_eV": {"r²SCAN+rVV10": 5.88, "HSE06-D3(BJ)": 6.82}}, {"state": "the path's start", "is": "a minimum", "energy_eV": -0.46, "lengths_Å": {"H79–Cl83": 2.94, "Hf81–Si55": 3.79, "Si55–H79": 1.51, "Hf81–Cl83": 2.32}, "stiff_vibrations_per_cm": [2058, 2165], "bonded_neighbours_Å": {"Si55": "H79 1.51, Si42 2.35, Si47 2.35, Si54 2.40", "H79": "Si55 1.51, Hf81 2.32", "Hf81": "Cl82 2.30, Cl85 2.31, Cl83 2.32, Cl84 2.32, H79 2.32", "Cl83": "Hf81 2.32"}, "loewdin_charges_e": {"Si55": 0.2, "H79": -0.14, "Hf81": 1.14, "Cl83": -0.26, "mean of all atoms": 0.04}, "gap_eV": {"r²SCAN+rVV10": 1.67, "HSE06-D3(BJ)": 2.1}, "dipole_e_Å": -0.21, "other_bonds_since_the_reactants": "H79–Hf81 formed"}, {"state": "the saddle", "is": "a saddle", "energy_eV": 1.24, "lengths_Å": {"H79–Cl83": 1.36, "Hf81–Si55": 2.75, "Si55–H79": 2.22, "Hf81–Cl83": 2.77}, "angles_deg": {"Si55–H79–Cl83": 152, "Hf81–Cl83–H79": 68, "H79–Si55–Hf81": 62, "Cl83–Hf81–Si55": 78}, "imaginary_wavenumber_per_cm": 233, "stiff_vibrations_per_cm": [1899, 2169], "bonded_neighbours_Å": {"Si55": "Si47 2.38, Si42 2.39, Si54 2.42, Hf81 2.75", "H79": "Cl83 1.36", "Hf81": "Cl85 2.31, Cl82 2.32, Cl84 2.32, Cl83 2.77, Si55 2.75", "Cl83": "H79 1.36, Hf81 2.77"}, "loewdin_charges_e": {"Si55": -0.24, "H79": 0.21, "Hf81": 1.08, "Cl83": -0.1, "mean of all atoms": 0.04}, "gap_eV": {"r²SCAN+rVV10": 1.7, "HSE06-D3(BJ)": 2.13}, "dipole_e_Å": -0.19}, {"state": "the path's end", "is": "a minimum", "energy_eV": 1.03, "lengths_Å": {"H79–Cl83": 1.32, "Hf81–Si55": 2.69, "Si55–H79": 3.62, "Hf81–Cl83": 2.83}, "stiff_vibrations_per_cm": [2163, 2346], "bonded_neighbours_Å": {"Si55": "Si42 2.37, Si47 2.37, Si54 2.42, Hf81 2.69", "H79": "Cl83 1.32", "Hf81": "Cl85 2.31, Cl82 2.33, Cl84 2.33, Cl83 2.83, Si55 2.69", "Cl83": "H79 1.32, Hf81 2.83"}, "loewdin_charges_e": {"Si55": -0.22, "H79": 0.25, "Hf81": 1.06, "Cl83": -0.07, "mean of all atoms": 0.04}, "gap_eV": {"r²SCAN+rVV10": 1.68, "HSE06-D3(BJ)": 2.12}, "dipole_e_Å": -0.14}, {"state": "the surface after the step", "is": "a minimum", "lengths_Å": {"Hf81–Si55": 2.65}, "stiff_vibrations_per_cm": [2143], "bonded_neighbours_Å": {"Si55": "Si47 2.37, Si42 2.37, Si54 2.42, Hf81 2.65", "Hf81": "Cl82 2.30, Cl84 2.30, Cl85 2.31, Si55 2.65"}, "loewdin_charges_e": {"Si55": -0.23, "Hf81": 1.09, "mean of all atoms": 0.04}, "gap_eV": {"r²SCAN+rVV10": 1.69, "HSE06-D3(BJ)": 2.12}, "band_edges_from_the_vacuum_eV": {"r²SCAN+rVV10": {"highest_filled": -5.34, "lowest_empty": -3.65}, "HSE06-D3(BJ)": {"highest_filled": -5.58, "lowest_empty": -3.46}}, "dipole_e_Å": -0.02}, {"state": "the leaving gas", "is": "a molecule of HCl", "lengths_Å": {"H79–Cl83": 1.28}, "stiff_vibrations_per_cm": [2974], "bonded_neighbours_Å": {"H79": "Cl83 1.28", "Cl83": "H79 1.28"}, "loewdin_charges_e": {"H79": 0.28, "Cl83": -0.19, "mean of all atoms": 0.05}, "homo_lumo_gap_eV": {"r²SCAN+rVV10": 7.77, "HSE06-D3(BJ)": 8.29}}]}, "structures": {"about": "Positions in Å of the reacting groups and the atoms that hold them, with the vacuum along +z. The slab is periodic in its plane, so two bonded atoms may be printed a cell apart. The minima and saddles are r²SCAN+rVV10's.", "the path's start": "Si42 6.85 9.43 13.73; Si47 9.60 12.17 13.73; Si54 10.38 8.64 14.94; Si55 8.68 10.34 14.89; H79 8.33 10.70 16.31; Hf81 7.29 11.70 18.14; Cl82 6.31 12.65 19.99; Cl83 5.48 10.78 17.03; Cl84 8.26 13.53 17.09; Cl85 8.78 10.17 19.04", "the saddle": "Si42 6.88 9.42 13.72; Si47 9.58 12.14 13.74; Si54 10.36 8.63 14.94; Si55 8.66 10.35 15.02; H79 6.64 10.54 15.89; Hf81 8.45 11.04 17.67; Cl82 7.80 9.35 19.12; Cl83 5.79 10.95 16.88; Cl84 8.02 13.28 18.10; Cl85 10.74 10.95 17.94", "the path's end": "Si42 6.89 9.45 13.72; Si47 9.59 12.14 13.74; Si54 10.36 8.65 14.93; Si55 8.66 10.36 15.01; H79 5.54 9.51 16.66; Hf81 8.36 10.85 17.63; Cl82 7.77 8.88 18.72; Cl83 5.60 10.80 16.99; Cl84 7.71 13.04 18.14; Cl85 10.63 10.95 18.05"}, "run_times": ["search for the step's paths with the learned potential PET-MAD and D3(BJ) (85 atoms): 757 s on 16 vCPUs (Intel Xeon).", "first guesses at the step's saddles with the learned potential PET-MAD and D3(BJ) (85 atoms): 200 s on 16 vCPUs (Intel Xeon).", "searches for saddles and their ends with a learned potential, and not DFT, 3 runs (85 atoms): 13 to 54 s each on one shared H100.", "turning groups about their bonds, with no energies: 2 s on 4 vCPUs (AMD EPYC).", "relaxations with a learned potential, and not DFT, 2 runs (83 to 85 atoms): 11 to 13 s each on one shared H100.", "checks of the proposed structures with the learned potential PET-MAD and D3(BJ), 2 runs (85 atoms): 20 to 58 s each on 8 vCPUs (AMD EPYC, Intel Xeon).", "r²SCAN+rVV10 relaxation in our DFT code, with the learned potential PET-MAD choosing the steps, 10 runs (80 to 85 atoms): 26 to 90 s each on 16 vCPUs (AMD EPYC).", "r²SCAN+rVV10 single point in our DFT code, with a search for lower electronic states, 13 runs (80 to 85 atoms): 51 to 122 s each on 16 vCPUs (AMD EPYC).", "r²SCAN+rVV10 relaxation of a molecule in our DFT code, with the learned potential PET-MAD choosing the steps, 2 runs (2 to 5 atoms): 13 to 16 s each on 8 vCPUs (AMD EPYC).", "r²SCAN+rVV10 single point of a molecule in our DFT code, with a search for lower electronic states, 2 runs (2 to 5 atoms): 21 to 28 s each on 8 vCPUs (AMD EPYC, Intel Xeon).", "r²SCAN+rVV10 search for saddles and their ends in our DFT code, with the learned potential PET-MAD choosing the steps (85 atoms): 467 s on 16 vCPUs (AMD EPYC).", "search for the lowest product with the learned potential PET-MAD and D3(BJ) (85 atoms): 124 s on 16 vCPUs (AMD EPYC).", "rev-vdW-DF2 single point of a molecule in our DFT code, with a search for lower electronic states, 2 runs (2 to 5 atoms): 20 to 23 s each on 8 vCPUs (AMD EPYC).", "RPBE single point of a molecule in our DFT code, with a search for lower electronic states, 2 runs (2 to 5 atoms): 10 to 11 s each on 8 vCPUs (AMD EPYC).", "HSE06-D3(BJ) single point of a molecule in our DFT code, with a search for lower electronic states, 2 runs (2 to 5 atoms): 14 to 24 s each on 8 vCPUs (AMD EPYC).", "ωB97M-V single point of a molecule in our DFT code, with a search for lower electronic states, 2 runs (2 to 5 atoms): 43 to 48 s each on 8 vCPUs (AMD EPYC).", "rev-vdW-DF2 single point in our DFT code, with a search for lower electronic states (80 atoms): 31 s on 16 vCPUs (AMD EPYC).", "RPBE single point in our DFT code, with a search for lower electronic states (80 atoms): 25 s on 16 vCPUs (AMD EPYC).", "HSE06-D3(BJ) single point in our DFT code, with a search for lower electronic states (80 atoms): 15 s on one H200.", "ωB97M-V single point in our DFT code, with a search for lower electronic states (80 atoms): 31 s on one H200.", "rev-vdW-DF2 single points on 4 structures in our DFT code, with a search for lower electronic states (85 atoms): 203 s on 16 vCPUs (AMD EPYC).", "RPBE single points on 4 structures in our DFT code, with a search for lower electronic states (85 atoms): 156 s on 16 vCPUs (AMD EPYC).", "HSE06-D3(BJ) single points on 4 structures in our DFT code, with a search for lower electronic states (85 atoms): 53 s on one H200.", "ωB97M-V single points on 4 structures in our DFT code, with a search for lower electronic states (85 atoms): 165 s on one H200.", "r²SCAN+rVV10 force constants by finite differences in our DFT code, 5 runs (80 to 85 atoms): 186 to 665 s each on 16 vCPUs (AMD EPYC, Intel Xeon).", "r²SCAN+rVV10 force constants by finite differences in our DFT code, 2 runs (2 to 5 atoms): 38 to 83 s each on 8 vCPUs (AMD EPYC)."]}